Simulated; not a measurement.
{"material": "amorphous SiO₂/largely crystalline HfO₂ with an oxide layer of 50% Sn and 50% Ti, at 10.9×10¹⁴ cations/cm²", "family": "thinner and thicker dipole layers between amorphous silica and largely crystalline hafnia", "design": {"dopant": "Ti", "codopant": "Sn", "share": 50, "cations": 12}, "added_cations_1e14_per_cm2": {"Sn": 5.44, "Ti": 5.44}, "method": "Learned potentials made this structure. NEP89 quenched the two films, and PET-MAD relaxed them, and then, with every mass set to 25 u, melted the middle of the stack at 5000 K, held it at 3200 K for 4.5 ps, cooled it to 1400 K in 9 ps and then to 100 K, and relaxed it. r²SCAN at 500 eV (PAW, Γ point, dipole correction) then relaxed it for up to 12 steps, towards 0.12 eV/Å. Atoms tagged 0 stayed where the potentials put them, and those tagged 2 moved as one body. The undoped stacks' and crystalline oxides' values were calculated beforehand in the DFT code, with the same PAW files. A threshold shift is the vacuum step of a blank, which is the same stack with a layer of HfO₂, less this stack's. The blank's layer has as many cations as this one. What HSE06 adds to the blank is taken from a blank with eight. No cell was tested for whether bonds still join the silica to the hafnia.", "check_against_measurements": "At this dose the method failed its check. With La, Al and Y, mean shifts from the blank were 0.37 V off, where predicting no shift gives 0.29, though the three came out in the measured order. From the stack with no layer, which wasn't the check's zero, they were 0.20 V off. The measured values were interpolated or scaled from other doses, and the other elements and quantities are unchecked at this one. No measured shift was compared for Sn. Measured with Ti alone, in other stacks: about +0.25 V for 1 nm of its oxide (Maeng et al., Applied Physics Letters 96, 082905, 2010).", "limits": "There is no silicon channel, gate metal or fixed charge, and the layer was put at the interface by hand. The potentials have no explicit long-range electrostatics. PET-MAD's energies favour large dipoles more than r²SCAN's do, so it probably exaggerates differences between layers. The slab's free faces can set its gap. The melt's height is fixed by an assumed volume for each oxide, which the added thickness mostly repeats.", "note": "This is one small glass. Its step scatters from glass to glass by 0.6 to 1.2 V, depending on the layer, so only the mean of many is a prediction. A state's shares are as the DFT code divides it among the atoms, and another division would give other shares.", "zero_of_the_shifts": "The blank only adds HfO₂ to HfO₂, which should shift nothing, yet its vacuum step lies 0.41 ± 0.05 V from that of the stack with no layer, for an unknown cause. So the zero of these shifts is unsure by about that much, and those from the blank were mostly more negative than the measured ones. This layer's mean shift is negative from the blank and positive from the stack with no layer, so the calculation doesn't show which way it moves a threshold.", "threshold_shift_of_all_cells_V": {"mean": -0.137, "standard_error": 0.065, "cells": 120, "mean_from_the_stack_with_no_layer": 0.294}, "left_out_of_the_mean_because": "the gap was under 0.2 eV", "r2SCAN": {"vacuum_step_hafnia_less_silica_eV": -0.646, "slab_gap_eV": 0.02, "highest_filled_state_shares": {"O": 0.95, "Si": 0.0, "Hf": 0.04, "Ti": 0.01, "Sn": 0.01}, "lowest_empty_state_shares": {"O": 0.95, "Si": 0.0, "Hf": 0.02, "Ti": 0.02, "Sn": 0.01}, "threshold_shift_V": 0.084, "largest_force_left_eV_per_angstrom": 0.113, "dopants": {"Sn": {"effective_coordination_number": 4.63, "oxygen_bond_angstrom": 2.042, "share_of_its_oxygens_on_Si": 0.38, "share_of_its_oxygens_on_Hf": 0.42}, "Ti": {"effective_coordination_number": 4.52, "oxygen_bond_angstrom": 1.882, "share_of_its_oxygens_on_Si": 0.21, "share_of_its_oxygens_on_Hf": 0.58}}, "Si_O_Si_bridges": 40, "oxygens_on_one_Si": 16, "O_O_bonds": 0}, "structure_from_the_learned_potentials": {"cell_angstrom": [10.5, 10.5, 31.0], "elements": "O O Si Si Si O O O Si O O Si O O Si O Si O Si Si O O O O O Si O Si O O O O Si O Si Si O O Si O O O O Si O O O O O O Si O O Si O O O O O O Si O Si O Si Si O O O Si Si O O O O O O O Hf O O Hf O Hf O Hf Hf O Hf O Hf Hf O O Hf O O O Hf O O O O O O Hf O O Hf O O Hf O O Hf O Hf O Hf O Hf Hf Hf O Hf O Hf O O O Hf O O O O O O O O O Hf O O Hf O Ti O O O Ti O Ti Ti O O O O O O O Sn O Sn O O O Sn Sn O Sn Ti O O O O O Sn O O Ti", "tags": "111000111001100110111010000111100000001000100111101011110011111010111000221111211121221112211211222122211221112111112111122122111212121122111112111111111111111111111111111111111111", "positions_angstrom": [[5.894, 0.615, 11.445], [8.862, 10.404, 11.255], [0.486, 5.251, 11.068], [5.177, 0.056, 7.074], [10.236, 8.836, 7.46], [8.065, 0.122, 8.773], [10.29, 1.325, 9.66], [3.696, 10.396, 10.236], [8.043, 2.444, 14.746], [1.141, 4.42, 7.854], [4.697, 5.555, 5.893], [0.612, 2.146, 10.81], [5.664, 3.544, 20.701], [2.021, 5.082, 5.489], [1.091, 3.98, 6.287], [9.427, 5.389, 11.436], [5.603, 0.302, 13.067], [6.965, 6.523, 7.037], [9.387, 10.469, 9.72], [4.624, 3.94, 9.418], [1.05, 6.116, 9.764], [5.476, 10.496, 8.637], [6.054, 6.782, 13.547], [4.266, 1.364, 6.675], [8.49, 2.088, 7.044], [3.159, 6.142, 6.019], [2.283, 10.496, 5.703], [5.316, 10.178, 10.203], [1.487, 5.557, 12.288], [2.172, 1.805, 10.771], [5.746, 6.324, 10.743], [9.384, 10.019, 6.664], [2.674, 8.983, 6.217], [4.204, 9.258, 6.795], [2.622, 1.268, 6.687], [8.585, 3.684, 6.7], [8.774, 4.814, 7.881], [2.877, 6.382, 7.606], [3.089, 1.255, 9.587], [6.706, 0.15, 6.468], [2.934, 7.616, 5.335], [1.292, 8.655, 7.049], [9.633, 10.097, 13.734], [8.154, 0.487, 7.195], [1.854, 2.555, 6.109], [6.031, 8.769, 10.305], [3.241, 4.763, 9.558], [5.649, 1.677, 13.972], [1.4, 3.743, 14.159], [9.471, 7.399, 7.267], [2.227, 5.05, 13.656], [7.084, 4.106, 6.11], [7.881, 7.684, 11.794], [9.273, 0.697, 12.626], [7.149, 4.514, 12.64], [8.0, 5.764, 14.918], [10.009, 3.853, 5.854], [5.543, 4.683, 8.257], [4.082, 10.216, 13.102], [0.521, 3.708, 10.551], [6.901, 7.437, 10.554], [3.715, 4.562, 13.164], [3.404, 9.854, 14.524], [2.164, 1.002, 8.247], [0.543, 2.904, 15.257], [2.068, 5.464, 8.67], [5.416, 3.809, 10.842], [4.184, 2.392, 9.143], [8.069, 1.044, 15.53], [8.352, 6.4, 7.899], [6.032, 5.204, 6.783], [10.206, 9.215, 9.04], [9.31, 3.329, 24.02], [1.804, 10.189, 23.401], [10.316, 1.832, 21.679], [6.724, 8.356, 18.712], [6.117, 6.645, 16.399], [1.732, 8.701, 17.918], [3.246, 8.59, 23.85], [0.737, 4.255, 19.49], [7.584, 4.427, 22.063], [8.086, 7.888, 20.184], [9.888, 8.673, 25.665], [5.842, 3.565, 22.832], [1.834, 1.594, 25.326], [3.015, 1.553, 23.663], [7.972, 1.275, 19.953], [4.906, 5.654, 22.824], [2.509, 7.329, 16.415], [4.064, 3.371, 23.816], [8.621, 1.41, 23.816], [10.494, 10.354, 21.551], [6.057, 0.803, 20.093], [6.745, 4.746, 24.561], [6.019, 10.489, 22.678], [3.839, 10.404, 19.666], [9.7, 7.023, 23.779], [7.147, 7.736, 25.591], [5.872, 6.61, 24.64], [3.282, 8.317, 21.854], [9.815, 10.164, 23.525], [1.439, 3.545, 23.527], [1.915, 8.641, 25.48], [6.784, 2.145, 23.794], [4.865, 1.595, 22.214], [0.561, 6.916, 25.24], [1.658, 6.805, 23.541], [2.547, 2.053, 21.593], [5.231, 7.284, 21.651], [2.251, 5.172, 21.845], [1.827, 5.02, 25.549], [4.216, 1.912, 20.234], [1.199, 7.035, 19.973], [6.61, 8.9, 21.372], [5.508, 10.129, 18.331], [4.017, 8.431, 15.13], [8.654, 5.233, 23.781], [4.222, 8.497, 17.937], [1.085, 3.529, 21.353], [3.64, 6.0, 17.498], [0.574, 6.652, 21.816], [2.958, 5.166, 23.841], [0.446, 3.378, 25.221], [8.86, 5.969, 20.036], [8.317, 8.532, 24.186], [9.83, 1.413, 25.508], [2.873, 8.584, 19.644], [10.144, 4.986, 22.167], [4.138, 6.991, 19.984], [7.314, 10.326, 24.184], [5.412, 6.738, 18.394], [9.851, 5.204, 25.561], [8.264, 3.176, 19.558], [5.331, 8.381, 23.403], [7.372, 6.937, 23.164], [9.97, 6.822, 13.908], [3.876, 6.756, 24.901], [4.242, 0.014, 24.088], [7.577, 0.351, 18.15], [9.685, 8.315, 21.535], [2.521, 4.199, 17.604], [7.949, 0.738, 21.91], [3.2, 3.199, 19.156], [0.622, 10.263, 25.114], [9.532, 7.96, 18.568], [7.256, 4.523, 20.213], [8.235, 8.369, 15.647], [1.274, 9.83, 20.142], [0.714, 1.298, 15.076], [0.112, 9.396, 18.501], [0.016, 1.671, 12.23], [8.02, 10.125, 16.565], [0.344, 10.034, 15.089], [5.139, 1.494, 17.686], [9.447, 3.233, 14.952], [9.993, 10.234, 16.966], [0.483, 8.129, 15.87], [3.564, 0.549, 15.577], [1.859, 9.504, 14.272], [3.76, 3.581, 16.194], [5.289, 5.349, 12.39], [2.371, 6.18, 14.784], [4.869, 2.05, 15.815], [6.542, 9.635, 13.645], [6.536, 6.428, 20.354], [6.174, 9.704, 16.367], [6.112, 8.163, 14.993], [10.373, 5.905, 18.716], [6.898, 3.35, 15.548], [8.356, 6.185, 12.956], [7.307, 5.132, 16.478], [9.004, 5.702, 17.119], [8.14, 1.839, 13.134], [7.9, 6.974, 9.335], [6.558, 4.971, 18.248], [9.375, 10.296, 19.819], [7.514, 3.229, 11.083], [1.182, 5.937, 17.23], [0.968, 3.276, 16.745], [9.545, 7.02, 15.637]]}, "structure_after_r2SCAN": {"cell_angstrom": [10.5, 10.5, 31.0], "elements": "O O Si Si Si O O O Si O O Si O O Si O Si O Si Si O O O O O Si O Si O O O O Si O Si Si O O Si O O O O Si O O O O O O Si O O Si O O O O O O Si O Si O Si Si O O O Si Si O O O O O O O Hf O O Hf O Hf O Hf Hf O Hf O Hf Hf O O Hf O O O Hf O O O O O O Hf O O Hf O O Hf O O Hf O Hf O Hf O Hf Hf Hf O Hf O Hf O O O Hf O O O O O O O O O Hf O O Hf O Ti O O O Ti O Ti Ti O O O O O O O Sn O Sn O O O Sn Sn O Sn Ti O O O O O Sn O O Ti", "tags": "111000111001100110111010000111100000001000100111101011110011111010111000221111211121221112211211222122211221112111112111122122111212121122111112111111111111111111111111111111111111", "positions_angstrom": [[5.897, 0.574, 11.415], [8.878, 10.335, 11.254], [0.528, 5.238, 11.072], [5.177, 0.056, 7.074], [10.236, 8.836, 7.46], [8.065, 0.122, 8.773], [10.275, 1.325, 9.68], [3.679, 10.359, 10.219], [8.056, 2.382, 14.703], [1.141, 4.42, 7.854], [4.697, 5.555, 5.893], [0.614, 2.117, 10.835], [5.622, 3.36, 20.655], [2.021, 5.082, 5.489], [1.091, 3.98, 6.287], [9.479, 5.405, 11.425], [5.604, 0.205, 13.017], [6.965, 6.523, 7.037], [9.388, 10.46, 9.715], [4.607, 3.915, 9.38], [1.071, 6.111, 9.777], [5.476, 10.496, 8.637], [6.132, 6.614, 13.564], [4.266, 1.364, 6.675], [8.49, 2.088, 7.044], [3.159, 6.142, 6.019], [2.283, 10.496, 5.703], [5.292, 10.135, 10.18], [1.538, 5.541, 12.294], [2.172, 1.767, 10.784], [5.719, 6.301, 10.749], [9.384, 10.019, 6.664], [2.674, 8.983, 6.217], [4.204, 9.258, 6.795], [2.622, 1.268, 6.687], [8.585, 3.684, 6.7], [8.774, 4.814, 7.881], [2.877, 6.382, 7.606], [3.081, 1.234, 9.586], [6.706, 0.15, 6.468], [2.934, 7.616, 5.335], [1.292, 8.655, 7.049], [9.636, 10.057, 13.766], [8.154, 0.487, 7.195], [1.854, 2.555, 6.109], [6.002, 8.728, 10.294], [3.234, 4.739, 9.55], [5.613, 1.588, 13.902], [1.434, 3.638, 14.084], [9.471, 7.399, 7.267], [2.26, 4.965, 13.638], [7.084, 4.106, 6.11], [7.851, 7.64, 11.802], [9.278, 0.627, 12.62], [7.173, 4.404, 12.562], [8.136, 5.648, 14.846], [10.009, 3.853, 5.854], [5.543, 4.683, 8.257], [4.096, 10.077, 13.033], [0.542, 3.683, 10.6], [6.884, 7.408, 10.545], [3.76, 4.507, 13.171], [3.414, 9.693, 14.443], [2.164, 1.002, 8.247], [0.566, 2.825, 15.185], [2.068, 5.464, 8.67], [5.401, 3.757, 10.808], [4.179, 2.364, 9.131], [8.042, 1.032, 15.57], [8.352, 6.4, 7.899], [6.032, 5.204, 6.783], [10.206, 9.215, 9.04], [9.238, 3.144, 23.99], [1.732, 10.004, 23.371], [10.215, 1.632, 21.767], [6.677, 8.204, 18.693], [6.21, 6.514, 16.354], [1.694, 8.576, 17.898], [3.174, 8.404, 23.82], [0.708, 4.066, 19.487], [7.519, 4.25, 22.041], [8.058, 7.738, 20.165], [9.816, 8.488, 25.635], [5.773, 3.369, 22.821], [1.762, 1.409, 25.296], [2.943, 1.368, 23.633], [7.91, 1.104, 19.945], [4.834, 5.469, 22.785], [2.594, 7.23, 16.428], [3.992, 3.186, 23.786], [8.549, 1.225, 23.785], [10.518, 10.167, 21.576], [5.988, 0.64, 19.953], [6.673, 4.56, 24.53], [5.926, 10.269, 22.693], [3.795, 10.206, 19.566], [9.629, 6.838, 23.749], [7.075, 7.551, 25.561], [5.8, 6.424, 24.61], [3.258, 8.145, 21.806], [9.743, 9.979, 23.495], [1.367, 3.36, 23.496], [1.843, 8.456, 25.45], [6.714, 1.997, 23.844], [4.83, 1.408, 22.177], [0.489, 6.73, 25.21], [1.586, 6.62, 23.511], [2.468, 1.852, 21.545], [5.201, 7.092, 21.619], [2.15, 4.965, 21.814], [1.755, 4.835, 25.519], [4.164, 1.697, 20.212], [1.181, 6.881, 19.998], [6.57, 8.728, 21.35], [5.476, 9.941, 18.253], [4.041, 8.272, 15.039], [8.582, 5.048, 23.751], [4.157, 8.256, 17.823], [0.968, 3.309, 21.365], [3.774, 5.75, 17.364], [0.468, 6.466, 21.808], [2.886, 4.981, 23.811], [0.374, 3.192, 25.19], [8.879, 5.842, 20.04], [8.245, 8.347, 24.156], [9.758, 1.227, 25.478], [2.832, 8.388, 19.634], [10.075, 4.78, 22.146], [4.13, 6.804, 19.914], [7.242, 10.141, 24.154], [5.446, 6.552, 18.355], [9.779, 5.018, 25.531], [8.259, 2.997, 19.584], [5.259, 8.196, 23.373], [7.289, 6.753, 23.117], [9.987, 6.768, 13.872], [3.804, 6.571, 24.871], [4.17, -0.172, 24.058], [7.602, 0.132, 18.131], [9.637, 8.17, 21.526], [2.543, 4.04, 17.565], [7.761, 0.635, 21.89], [3.198, 2.968, 19.061], [0.55, 10.077, 25.084], [9.53, 7.852, 18.576], [7.214, 4.326, 20.222], [8.25, 8.268, 15.598], [1.264, 9.642, 20.141], [0.791, 1.218, 15.08], [0.084, 9.297, 18.504], [0.02, 1.607, 12.252], [8.026, 10.04, 16.512], [0.388, 9.968, 15.077], [5.192, 1.323, 17.576], [9.482, 3.133, 14.865], [10.006, 10.084, 16.903], [0.555, 7.958, 15.847], [3.594, 0.36, 15.529], [1.861, 9.379, 14.215], [3.71, 3.396, 16.085], [5.324, 5.246, 12.343], [2.368, 6.04, 14.828], [4.876, 1.892, 15.736], [6.552, 9.556, 13.614], [6.524, 6.244, 20.306], [6.186, 9.553, 16.315], [6.144, 8.056, 14.934], [10.388, 5.76, 18.725], [6.915, 3.319, 15.463], [8.35, 6.104, 12.892], [7.362, 5.011, 16.453], [9.094, 5.606, 17.069], [8.119, 1.734, 13.123], [7.891, 6.957, 9.34], [6.63, 4.807, 18.171], [9.379, 10.19, 19.847], [7.432, 3.051, 11.024], [1.36, 5.846, 17.394], [0.931, 3.25, 16.685], [9.546, 6.944, 15.606]]}, "run_times": ["melt and quench of 2 cells with the learned potential PET-MAD, 64 runs (180 atoms): 2,502 to 6,397 s each on 4 vCPUs (AMD EPYC, Intel Xeon).", "r²SCAN relaxation, 127 runs (180 atoms): 124 to 801 s each on 16 vCPUs (AMD EPYC, Intel Xeon).", "HSE06 single point, 4 runs (180 atoms): 538 to 1,555 s each on 16 vCPUs (AMD EPYC, Intel Xeon)."]}